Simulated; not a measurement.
{"formula": "Cd2OTe", "space_group": "I-42d", "property": "piezoelectric response", "method": {"name": "r²SCAN, from the Berry phases and stresses of strained cells, the Born charges and the vibrations at Γ, at 0 K", "program": "dft", "known_error": "In our tests of r²SCAN on three crystals like wurtzite, d₃₃ was 2 to 20% from the measured one, and a soft crystal's coefficients, or those whose electrons' and atoms' parts largely cancel, can be much further off."}, "notes": ["The coefficients are the independent ones of one domain, in Voigt's notation, with x along a and y in the plane of a and b. e is for a held strain, and d for a free crystal. Both change sign in the inverted crystal.", "The values leave out spin–orbit coupling.", "The remaining notes are on the crystal's structure and ground state.", "The gap of an oxide of Zn, Cd, In or tetravalent Sn in r²SCAN is often half the real one."], "caution": "Some of these results are doubtful; see the notes after them.", "structure": {"cell": {"a": 5.796, "c": 11.328}, "sites": [["Cd", "8d", 0.1557, 0.25, 0.125], ["O", "4a", 0, 0, 0], ["Te", "4b", 0, 0, 0.5]], "relaxed_in": "r²SCAN", "starting_structure": "a calculated one from the Alexandria database"}, "values": {"largest_longitudinal_e_C_per_m2": null, "largest_longitudinal_d_pC_per_N": null, "largest_shear_d_pC_per_N": null, "size_of_hydrostatic_d_pC_per_N": null, "largest_longitudinal_g_mV_m_per_N": null, "largest_thickness_coupling_k2_percent": null, "largest_shear_thickness_coupling_k2_percent": null, "largest_clamped_film_e31f_C_per_m2": null, "largest_harvesting_figure_GPa": null, "e_C_per_m2": null, "d_pC_per_N": null}, "ground_state": {"method": "r²SCAN", "program": "dft", "energy_above_hull_meV_per_atom": 125, "magnetic_order": "none"}, "notes_on_the_results": {"notes": ["Those differ slightly, which adds to the error of any difference between the runs, and can by itself fail a check.", "The numbers that follow are only as calculated, and are too unsure to count as results. In r²SCAN the gap is only 0.07 eV, under our limit of 0.1 eV, below which the response to a field may not be converged.", "Piezoelectric stress coefficients, with x along a and y in the plane of a and b: e₁₄ = −0.45 and e₃₆ = −0.25 C/m². Strain coefficients, for a free crystal, as calculated but too unsure to count: d₁₄ = −16.2 and d₃₆ = −17.0 pC/N.", "Elastic constants, with the atoms free and no field: C₁₁ = 76.0, C₁₂ = 59.6, C₁₃ = 62.5, C₃₃ = 79.8, C₄₄ = 27.5 and C₆₆ = 14.6 GPa.", "The longitudinal e is largest in size along (x, y, z) = (0.58, 0.58, 0.58), at −0.44 C/m². Of that, +0.69 comes from the electrons with the atoms held, and −1.13 from the atoms' shifts.", "A plate's most nearly longitudinal thickness vibration has a coupling k² of up to 1.4%, with the plate's normal along (x, y, z) = (0.61, 0.61, 0.52). Along it, the static permittivity with the cell held is 15.8, and the stiffness against stretching is 96 GPa. A shear thickness vibration's k² is up to 5.1%, with the normal along the lattice's [110]. Its motion is along (x, y, z) = (0.00, 0.00, 1.00), with an e of 0.45 C/m² in size and a stiffness at zero field of 27.5 GPa. The static permittivity along that normal is 15.1.", "In a film that its substrate holds in the plane, the transverse coefficient e₃₁,f, which is the charge on its faces for a stretch in the plane, is up to 0.49 C/m² in size, with the film's normal along (x, y, z) = (0.56, 0.56, 0.61). With that normal, e₃₁,f is +0.49 C/m² for a stretch along (x, y, z) = (−0.43, −0.43, 0.79), against +0.40 for one across that. Of the +0.49, −0.70 comes from the electrons with the atoms held, and +1.19 from the atoms' shifts, to which the vibration at 131 cm⁻¹ (61% Te and 39% Cd, by kinetic energy) gives +0.69. The harvesting figure e₃₁,f²/ε is up to 1.6 GPa, with the normal along (x, y, z) = (0.56, 0.56, 0.61), where the film's relative permittivity is 16.3.", "In size, the largest longitudinal d is 9.5 pC/N, along (x, y, z) = (0.58, 0.58, 0.58). The largest voltage coefficient g of a plate with electrodes on its faces, which is d over the free crystal's permittivity, both along its normal, is 64.4 mV m/N, along (x, y, z) = (0.59, 0.59, 0.56). The largest shear coefficient of any cut is 17.0 pC/N in size, with the field along c, and the shear in the plane normal to the field. The crystal isn't polar, so an equal pressure on all sides gives no polarisation.", "A run warned that its k-mesh is coarse for the Berry phase, since the states at two neighbouring points overlap by only 0.78. So e and the figures that follow from it may be off, by an amount that we haven't tested.", "The remaining notes are on the crystal's structure and ground state.", "Spin–orbit coupling takes the ground state's density of states at the Fermi level from 0.00 to 0.05 per eV per atom."]}, "run_times": {"this_property": ["r²SCAN DFPT Γ-point phonons, permittivity and Born charges with their ground state (8 atoms, 200 k-points, 11×11×11 k-mesh for the density and further k-points of its own for the field's response): 83 s on 16 vCPUs (AMD EPYC).", "r²SCAN single point with Berry-phase polarisation, 3 runs (8 atoms, 8×8×8 k-mesh): 97 s to 2.1 min each on 4 vCPUs (AMD EPYC), summing to 5.7 min.", "r²SCAN single point with Berry-phase polarisation (8 atoms, 8×8×8 k-mesh): 56 s on 16 vCPUs (AMD EPYC).", "r²SCAN single point with Berry-phase polarisation (8 atoms, 8×8×8 k-mesh): 19 s on 16 vCPUs (AMD EPYC).", "Together these used 65 vCPU-minutes."]}}